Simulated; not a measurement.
{"material": "amorphous SiO₂/largely crystalline HfO₂ with an oxide layer of 75% Ga and 25% Eu", "family": "dipole layers between amorphous silica and largely crystalline hafnia", "design": {"dopant": "Eu", "codopant": "Ga", "share": 75}, "added_cations_1e14_per_cm2": {"Eu": 1.81, "Ga": 5.44}, "method": "Learned potentials made this structure. NEP89 quenched the two films, and PET-MAD relaxed them, and then, with every mass set to 25 u, melted the middle of the stack at 5000 K, held it at 3200 K for 4.5 ps, cooled it to 1400 K in 9 ps and then to 100 K, and relaxed it. r²SCAN in VASP at 420 eV (PAW, Γ point, dipole correction) then relaxed it for up to 12 steps, towards 0.12 eV/Å. Atoms tagged 0 stayed where the potentials put them, and those tagged 2 moved as one body. A threshold shift is the vacuum step of a blank, which is the same stack with a layer of HfO₂, less this stack's. The learned potential is poor for open 4f shells, so it melted Y in place of Eu, and only the DFT relaxation tells the two apart. There Eu is trivalent, with its 4f electrons held in the core, so their levels are left out of the gap. Our DFT code has no PAW file of Eu, Gd or Yb with 4f in the core, so VASP calculated these cells. The undoped ones are our DFT code's.", "check_against_measurements": "This method missed its check: for six elements, differences between mean shifts were 0.32 V off, where 0.25 was allowed and predicting no change gives 0.44. That supports a large change's direction, and not its size. The other quantities are unchecked. No measured shift was compared for Eu. No measured shift was compared for Ga.", "limits": "There is no silicon channel, gate metal or fixed charge, and the layer was put at the interface by hand. The potentials have no explicit long-range electrostatics. PET-MAD's energies favour large dipoles more than r²SCAN's do, so it probably exaggerates differences between layers. The slab's free faces can set its gap. The melt's height is fixed by an assumed volume for each oxide, which the added thickness mostly repeats.", "note": "This is one small glass. Its step scatters from glass to glass by 0.6 to 1.2 V, depending on the layer, so only the mean of many is a prediction. A state's shares are of its weight inside VASP's PAW spheres, and another division would give other shares.", "zero_of_the_shifts": "The blank only adds HfO₂ to HfO₂, which should shift nothing, yet its vacuum step lies 0.26 ± 0.05 V from that of the stack with no layer, for an unknown cause. So the zero of these shifts is unsure by about that much, and those from the blank were mostly more negative than the measured ones. This layer's mean shift is negative from the blank and positive from the stack with no layer, so the calculation doesn't show which way it moves a threshold.", "threshold_shift_of_all_cells_V": {"mean": -0.096, "standard_error": 0.076, "cells": 128, "mean_from_the_stack_with_no_layer": 0.169}, "r2SCAN": {"vacuum_step_hafnia_less_silica_eV": -1.466, "slab_gap_eV": 4.103, "highest_filled_state_shares": {"O": 0.86, "Si": 0.0, "Hf": 0.05, "Ga": 0.01, "Eu": 0.07}, "lowest_empty_state_shares": {"O": 0.16, "Si": 0.0, "Hf": 0.76, "Ga": 0.05, "Eu": 0.03}, "threshold_shift_V": -0.375, "largest_force_left_eV_per_angstrom": 0.068, "dopants": {"Eu": {"effective_coordination_number": 5.17, "oxygen_bond_angstrom": 2.309, "share_of_its_oxygens_on_Si": 0.45, "share_of_its_oxygens_on_Hf": 0.73}, "Ga": {"effective_coordination_number": 4.22, "oxygen_bond_angstrom": 1.878, "share_of_its_oxygens_on_Si": 0.4, "share_of_its_oxygens_on_Hf": 0.72}}, "Si_O_Si_bridges": 39, "oxygens_on_one_Si": 18, "O_O_bonds": 0}, "structure_from_the_learned_potentials": {"cell_angstrom": [10.5, 10.5, 29.0], "elements": "O Si O Si O O Si Si O Si O Si O O O O Si O O O O Si Si O O O Si O O O O O Si O O O O Si O O O O Si O O Si Si Si O O O Si O O Si O O O O O O Si Si O O O O O Si Si Si Si O Hf O O Hf O O O Hf Hf O O O Hf O Hf O Hf O O Hf O O O O Hf O O O O O Hf Hf O O Hf Hf O O Hf Hf O Hf O O Hf O O O O O O O O Hf O Hf O Hf O O O O O O Hf O O O Hf Hf Hf O Ga Ga Ga O O O Ga Ga O O O O O O Ga Eu O Eu O", "tags": "00111000011111000101011110011001010101110110101111110011011000000000001111222222211212111121222212111111212122222222212111122221112212121111211111111111111111111111", "positions_angstrom": [[10.264, 2.8, 5.527], [2.263, 7.018, 7.072], [4.696, 6.632, 13.515], [4.085, 4.715, 18.391], [3.249, 6.872, 11.361], [3.798, 2.827, 8.317], [10.419, 5.594, 7.567], [8.931, 3.667, 6.036], [3.517, 6.931, 6.069], [3.191, 6.453, 12.935], [4.408, 1.002, 10.158], [4.231, 2.571, 9.852], [9.641, 2.041, 12.731], [3.891, 8.97, 9.897], [2.628, 7.058, 8.652], [5.298, 7.05, 7.893], [6.586, 6.3, 8.485], [2.173, 7.229, 13.976], [7.691, 7.498, 8.55], [8.848, 6.518, 10.649], [1.378, 5.684, 6.889], [3.429, 3.484, 12.512], [3.268, 1.981, 15.033], [9.119, 2.309, 9.998], [0.501, 0.247, 11.078], [4.754, 1.205, 6.375], [3.985, 2.627, 6.712], [6.163, 9.604, 10.86], [2.832, 2.396, 13.52], [5.816, 10.239, 8.346], [1.142, 0.468, 6.158], [4.937, 8.394, 15.62], [9.658, 3.0, 8.598], [1.798, 10.121, 13.695], [2.437, 2.69, 6.164], [6.819, 1.763, 14.868], [10.167, 6.987, 8.344], [7.396, 6.196, 11.295], [5.64, 3.359, 10.169], [4.056, 0.525, 14.91], [7.506, 3.908, 5.25], [1.374, 8.337, 10.565], [5.078, 10.06, 9.826], [3.308, 9.922, 7.468], [9.48, 0.37, 14.766], [5.055, 7.336, 6.305], [0.483, 9.574, 10.011], [9.067, 7.518, 9.374], [6.333, 6.027, 10.067], [8.562, 0.028, 11.839], [9.457, 8.995, 9.836], [6.291, 3.482, 11.653], [1.452, 8.335, 6.564], [1.031, 9.946, 8.564], [2.823, 7.793, 10.1], [3.161, 3.147, 10.94], [5.306, 8.948, 6.082], [5.07, 3.533, 12.72], [7.532, 10.43, 16.774], [5.923, 6.235, 5.44], [10.247, 4.506, 8.75], [1.723, 9.815, 7.142], [6.281, 4.722, 6.011], [6.855, 5.044, 7.5], [4.933, 3.802, 6.083], [8.547, 2.899, 7.419], [9.44, 5.187, 6.346], [0.447, 2.175, 8.012], [0.943, 2.064, 6.443], [4.836, 10.209, 7.04], [9.609, 4.437, 16.086], [8.713, 1.635, 11.444], [10.198, 0.578, 17.595], [0.056, 10.254, 13.005], [0.697, 6.429, 23.687], [0.692, 8.87, 23.748], [9.446, 2.482, 23.326], [2.443, 6.478, 21.728], [4.192, 6.428, 23.685], [2.444, 1.23, 21.744], [2.443, 7.724, 23.317], [9.781, 7.95, 19.953], [7.164, 7.379, 12.416], [9.443, 9.203, 21.935], [6.237, 7.824, 18.164], [5.946, 2.482, 23.326], [5.05, 10.32, 17.38], [6.279, 3.036, 19.856], [1.1, 7.738, 19.59], [2.295, 9.371, 19.36], [5.94, 6.482, 21.727], [0.734, 4.718, 20.143], [0.696, 5.065, 22.21], [2.444, 3.948, 21.929], [7.694, 8.871, 23.75], [0.694, 3.627, 23.744], [8.01, 10.179, 20.099], [9.444, 7.726, 23.318], [9.987, 8.367, 13.3], [8.185, 7.96, 15.746], [0.46, 10.099, 20.125], [9.19, 6.345, 18.924], [8.315, 2.518, 19.197], [9.487, 4.27, 19.164], [4.194, 10.317, 22.226], [4.224, 2.388, 20.009], [9.446, 6.478, 21.731], [9.438, 9.593, 16.331], [7.695, 10.318, 22.228], [5.945, 3.953, 21.931], [7.695, 1.185, 23.703], [2.444, 2.48, 23.326], [0.694, 10.317, 22.227], [9.448, 3.948, 21.927], [7.697, 5.065, 22.208], [0.697, 1.183, 23.703], [4.192, 8.869, 23.746], [9.54, 0.972, 19.511], [4.195, 1.183, 23.702], [5.573, 3.946, 18.146], [8.807, 8.676, 18.216], [7.257, 4.753, 12.018], [3.961, 4.888, 20.017], [5.945, 9.207, 21.939], [7.698, 3.627, 23.741], [5.944, 1.234, 21.744], [5.943, 7.725, 23.317], [4.111, 9.922, 20.046], [6.786, 9.833, 18.485], [2.771, 4.892, 12.925], [4.194, 5.064, 22.209], [2.443, 9.203, 21.935], [2.416, 0.885, 18.552], [9.445, 1.229, 21.745], [0.483, 2.411, 19.354], [7.692, 6.43, 23.681], [4.33, 3.01, 15.672], [2.326, 3.172, 19.949], [0.022, 3.587, 17.152], [6.193, 1.227, 18.978], [4.193, 3.626, 23.742], [6.253, 7.375, 14.422], [5.908, 0.053, 15.46], [7.855, 6.835, 17.338], [7.642, 4.624, 20.147], [8.594, 1.922, 14.292], [4.305, 0.9, 18.83], [1.099, 1.939, 17.439], [6.551, 5.968, 15.814], [8.704, 3.562, 15.07], [2.963, 8.634, 17.646], [4.533, 7.72, 17.362], [7.261, 9.313, 12.188], [10.232, 5.745, 15.392], [1.93, 1.618, 15.871], [7.219, 2.178, 11.85], [6.592, 9.416, 13.91], [0.57, 8.535, 15.901], [8.409, 4.807, 17.212], [0.322, 7.261, 14.496], [2.667, 9.207, 15.321], [2.791, 3.735, 18.104], [6.296, 3.758, 15.953], [4.074, 5.986, 17.442]]}, "structure_after_r2SCAN": {"cell_angstrom": [10.5, 10.5, 29.0], "elements": "O Si O Si O O Si Si O Si O Si O O O O Si O O O O Si Si O O O Si O O O O O Si O O O O Si O O O O Si O O Si Si Si O O O Si O O Si O O O O O O Si Si O O O O O Si Si Si Si O Hf O O Hf O O O Hf Hf O O O Hf O Hf O Hf O O Hf O O O O Hf O O O O O Hf Hf O O Hf Hf O O Hf Hf O Hf O O Hf O O O O O O O O Hf O Hf O Hf O O O O O O Hf O O O Hf Hf Hf O Ga Ga Ga O O O Ga Ga O O O O O O Ga Eu O Eu O", "tags": "00111000011111000101011110011001010101110110101111110011011000000000001111222222211212111121222212111111212122222222212111122221112212121111211111111111111111111111", "positions_angstrom": [[10.264, 2.8, 5.527], [2.263, 7.018, 7.072], [4.844, 6.739, 13.528], [4.402, 5.086, 18.341], [3.397, 6.94, 11.323], [3.798, 2.827, 8.317], [10.419, 5.594, 7.567], [8.931, 3.667, 6.036], [3.517, 6.931, 6.069], [3.349, 6.566, 12.905], [4.486, 1.043, 10.188], [4.265, 2.601, 9.848], [9.73, 2.144, 12.656], [3.906, 9.028, 9.866], [2.628, 7.058, 8.652], [5.298, 7.05, 7.893], [6.586, 6.3, 8.485], [2.343, 7.408, 13.885], [7.691, 7.498, 8.55], [8.891, 6.492, 10.618], [1.378, 5.684, 6.889], [3.493, 3.587, 12.495], [3.501, 2.07, 14.985], [9.123, 2.33, 9.978], [0.565, 0.299, 11.016], [4.754, 1.205, 6.375], [3.985, 2.627, 6.712], [6.207, 9.59, 10.866], [2.895, 2.554, 13.558], [5.816, 10.239, 8.346], [1.142, 0.468, 6.158], [5.189, 8.605, 15.577], [9.658, 3.0, 8.598], [1.952, 10.311, 13.56], [2.437, 2.69, 6.164], [7.028, 1.898, 14.786], [10.167, 6.987, 8.344], [7.448, 6.196, 11.286], [5.675, 3.4, 10.139], [4.344, 0.673, 14.723], [7.506, 3.908, 5.25], [1.42, 8.35, 10.571], [5.12, 10.086, 9.841], [3.308, 9.922, 7.468], [9.728, 0.537, 14.751], [5.055, 7.336, 6.305], [0.509, 9.574, 10.014], [9.075, 7.522, 9.365], [6.36, 6.035, 10.077], [8.659, 0.097, 11.81], [9.48, 8.983, 9.867], [6.338, 3.502, 11.62], [1.452, 8.335, 6.564], [1.031, 9.946, 8.564], [2.87, 7.826, 10.078], [3.207, 3.204, 10.938], [5.306, 8.948, 6.082], [5.132, 3.587, 12.696], [7.776, 10.581, 16.667], [5.923, 6.235, 5.44], [10.247, 4.506, 8.75], [1.723, 9.815, 7.142], [6.281, 4.722, 6.011], [6.855, 5.044, 7.5], [4.933, 3.802, 6.083], [8.547, 2.899, 7.419], [9.44, 5.187, 6.346], [0.447, 2.175, 8.012], [0.943, 2.064, 6.443], [4.836, 10.209, 7.04], [9.898, 4.617, 15.99], [8.748, 1.689, 11.426], [10.453, 0.794, 17.557], [0.188, 10.406, 12.954], [1.058, 6.756, 23.568], [1.053, 9.198, 23.63], [9.808, 2.81, 23.207], [2.804, 6.805, 21.609], [4.554, 6.755, 23.566], [2.805, 1.558, 21.625], [2.804, 8.051, 23.198], [10.1, 8.226, 19.868], [7.274, 7.397, 12.398], [9.804, 9.53, 21.816], [6.509, 8.14, 18.127], [6.307, 2.81, 23.207], [5.317, 10.551, 17.301], [6.601, 3.369, 19.75], [1.423, 8.092, 19.553], [2.624, 9.723, 19.353], [6.302, 6.809, 21.608], [1.092, 5.017, 20.042], [1.057, 5.393, 22.091], [2.805, 4.276, 21.81], [8.056, 9.198, 23.631], [1.056, 3.955, 23.626], [8.294, 10.561, 20.007], [9.805, 8.054, 23.2], [10.121, 8.534, 13.233], [8.507, 8.117, 15.763], [0.807, 10.465, 20.046], [9.557, 6.629, 18.84], [8.635, 2.848, 19.158], [9.829, 4.564, 19.082], [4.555, 10.645, 22.107], [4.58, 2.72, 19.919], [9.808, 6.806, 21.612], [9.682, 9.782, 16.321], [8.056, 10.646, 22.11], [6.307, 4.281, 21.812], [8.057, 1.513, 23.584], [2.806, 2.808, 23.208], [1.055, 10.645, 22.108], [9.809, 4.276, 21.808], [8.059, 5.392, 22.089], [1.059, 1.511, 23.584], [4.553, 9.196, 23.628], [9.847, 1.3, 19.451], [4.557, 1.51, 23.583], [5.885, 4.314, 18.067], [9.041, 8.944, 18.208], [7.328, 4.754, 12.004], [4.363, 5.234, 19.963], [6.306, 9.534, 21.82], [8.059, 3.955, 23.622], [6.306, 1.562, 21.625], [6.305, 8.052, 23.198], [4.494, 10.257, 19.946], [7.06, 10.132, 18.428], [2.897, 5.017, 12.912], [4.555, 5.392, 22.091], [2.804, 9.531, 21.816], [2.726, 1.274, 18.582], [9.806, 1.557, 21.626], [0.777, 2.73, 19.271], [8.054, 6.758, 23.562], [4.528, 3.107, 15.66], [2.653, 3.444, 19.845], [0.362, 3.774, 17.014], [6.516, 1.604, 18.755], [4.555, 3.953, 23.624], [6.411, 7.5, 14.398], [6.155, 0.184, 15.364], [8.107, 7.062, 17.338], [7.981, 4.967, 20.038], [8.806, 2.066, 14.28], [4.633, 1.245, 18.702], [1.358, 2.132, 17.367], [6.816, 6.175, 15.806], [8.915, 3.698, 15.08], [3.192, 9.004, 17.626], [4.786, 8.111, 17.369], [7.414, 9.327, 12.118], [10.509, 5.847, 15.182], [2.25, 1.555, 15.89], [7.248, 2.194, 11.817], [6.849, 9.49, 13.88], [0.768, 8.696, 15.837], [8.789, 5.072, 17.163], [0.497, 7.442, 14.414], [2.866, 9.397, 15.214], [3.132, 4.084, 18.054], [6.519, 3.924, 15.881], [4.331, 6.365, 17.411]]}, "run_times": ["melt and quench of 2 cells with the learned potential PET-MAD, 64 runs (164 atoms): 3,142 to 5,667 s each on 4 vCPUs (AMD EPYC).", "r²SCAN relaxation in VASP, 128 runs (164 atoms): 1,102 to 7,473 s each on 16 vCPUs (AMD EPYC, Intel Xeon).", "HSE06 single point in VASP, 4 runs (164 atoms): 1,458 to 1,995 s each on 16 vCPUs (AMD EPYC, Intel Xeon)."]}